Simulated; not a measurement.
{"formula": "Ba3P4", "space_group": "Fdd2", "property": "band gap", "method": {"name": "HSE06, without phonons or spin–orbit coupling, but for the values that name the coupling", "program": "dft", "known_error": "In our tests on 150 semiconductors to which it gave 1 to 4 eV, HSE06 missed the measured gap by 0.3 eV on average, and was up to about 1 eV too narrow in ionic ones."}, "structure": {"cell": {"a": 14.834, "b": 18.187, "c": 6.189}, "sites": [["Ba", "8a", 0, 0, 0], ["Ba", "16b", 0.0054, 0.1692, 0.4922], ["P", "16b", 0.0779, 0.4968, 0.0066], ["P", "16b", 0.097, 0.173, 0.9801]], "relaxed_in": "r²SCAN+rVV10", "starting_structure": "a measured one from the Crystallography Open Database"}, "values": {"band_gap_eV": 1.09, "gap_type": "direct", "valence_top_at": "Γ", "conduction_bottom_at": "Γ", "least_direct_gap_eV": 1.09, "band_gap_with_spin_orbit_eV": 1.09}, "ground_state": {"method": "r²SCAN+rVV10", "program": "dft", "energy_above_hull_meV_per_atom": 0, "band_gap_eV": 0.65, "magnetic_order": "none"}, "notes_on_the_results": {"notes": ["Spin–orbit coupling doesn't change the gap in r²SCAN on this structure, and so is taken not to change HSE06's."]}, "run_times": {"this_property": ["HSE06 single point with band energies (14 atoms, 45 k-points, bands at 3 k-points): 4.6 min on 16 vCPUs (AMD EPYC).", "r²SCAN single point, 2 runs (14 atoms): 12 s (24 k-points) and 28 s (96 k-points) on 4 vCPUs (Intel Xeon).", "r²SCAN single point with band energies (14 atoms, 75 k-points, bands at 88 k-points): 34 s on 16 vCPUs (AMD EPYC).", "r²SCAN single point with band energies (14 atoms, 75 k-points, bands at 4 k-points): 13 s on 4 vCPUs (AMD EPYC).", "r²SCAN+SOC single point with band energies (14 atoms, 45 k-points, with a search for the band edges): 2.9 min on 16 vCPUs (AMD EPYC).", "Together these used 2.2 vCPU-hours.", "Of these, the runs added for a study of the band edges with spin–orbit coupling used 59 vCPU-minutes."]}}